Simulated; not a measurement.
{"material": "amorphous Si₆₁B₃₃H₆ at 2.066 g/cm³", "nominal_atomic_percent": {"B": 33.0, "H": 6.0, "Si": 61.0}, "how_its_cells_were_made": "Learned potentials (NEPs) cooled 6 melts of about 104 atoms (starting temperature 2300 to 2800 K) at 5 to 6.1 K/ps, at the stated density. Of several coolings of each, the amorphous one of lowest energy was annealed by the learned potential PET-MAD. The amorphous ones were 6 from NEP89. VASP, in r²SCAN+rVV10 without spin, then relaxed each glass's atoms at 0 K. Springs hindered gas molecules from forming while it was hot, and where there is Si they also hinder any O from bonding to C or H. The density is an input. So fast a quench leaves far more dangling bonds than a real film has, and the composition may really crystallise or unmix.", "cell": "Number 1 of 6. One cell's values scatter about the glass's.", "atoms_in_the_cell": {"B": 34, "H": 6, "Si": 63}, "structure": {"method": "A learned potential's quench, last relaxed in r²SCAN+rVV10 by our DFT code.", "cubic_cell_side_angstrom": 11.987, "positions_angstrom": {"B": [[11.74, 9.75, 4.3], [0.24, 9.98, 11.57], [11.28, 9.61, 10.12], [1.5, 0.51, 9.81], [8.5, 1.23, 0.66], [0.79, 6.61, 7.3], [11.1, 11.29, 3.42], [11.11, 11.03, 9.09], [9.7, 11.13, 6.0], [8.87, 1.53, 2.34], [3.19, 8.49, 6.32], [9.72, 2.43, 1.06], [11.69, 0.51, 9.81], [0.95, 9.09, 10.21], [8.25, 10.71, 3.22], [0.66, 11.68, 8.56], [2.67, 5.06, 5.99], [9.37, 0.13, 3.23], [1.07, 4.96, 6.74], [1.08, 2.0, 4.2], [1.31, 6.23, 5.6], [10.89, 9.5, 2.76], [9.67, 10.68, 2.17], [3.55, 9.92, 5.23], [10.19, 0.35, 4.78], [1.57, 1.63, 5.78], [0.36, 9.82, 8.75], [10.31, 8.6, 4.24], [8.49, 11.71, 4.74], [10.67, 9.55, 5.72], [11.36, 11.12, 5.37], [10.97, 11.17, 10.93], [1.58, 7.81, 6.34], [9.13, 9.15, 2.94]], "H": [[11.32, 3.64, 10.24], [10.38, 5.9, 0.03], [9.51, 3.54, 0.64], [5.93, 6.86, 11.73], [1.34, 7.96, 10.35], [11.08, 1.52, 9.66]], "Si": [[3.55, 4.14, 4.37], [11.79, 2.11, 0.95], [0.75, 0.06, 6.61], [3.31, 1.38, 9.5], [9.94, 8.11, 9.79], [2.62, 8.12, 2.57], [6.44, 6.46, 3.94], [4.34, 11.91, 7.94], [10.45, 4.02, 9.07], [10.2, 6.58, 4.43], [3.42, 2.55, 1.04], [3.97, 6.67, 6.55], [0.59, 0.24, 11.62], [7.46, 3.23, 4.82], [10.85, 6.42, 8.37], [6.28, 6.59, 6.25], [1.44, 3.8, 3.37], [7.63, 10.79, 10.58], [0.31, 0.8, 2.81], [2.69, 5.48, 8.12], [11.72, 8.63, 1.07], [8.54, 9.6, 5.07], [2.94, 10.61, 2.01], [6.9, 1.29, 2.06], [7.98, 0.65, 9.09], [8.19, 9.34, 8.78], [6.06, 10.13, 0.18], [4.6, 1.29, 11.42], [6.46, 11.03, 2.38], [4.28, 1.38, 4.71], [10.94, 2.31, 4.83], [5.62, 3.22, 1.54], [4.61, 9.68, 7.09], [2.15, 10.65, 10.42], [1.01, 6.65, 1.74], [6.36, 3.34, 8.16], [3.01, 2.88, 6.37], [11.98, 8.73, 7.13], [1.72, 8.95, 4.63], [2.77, 1.06, 2.84], [9.27, 3.34, 3.3], [7.55, 4.69, 6.64], [5.77, 4.29, 3.61], [3.96, 11.05, 11.92], [9.45, 11.2, 7.98], [6.9, 8.79, 6.82], [11.33, 3.77, 6.77], [4.97, 7.87, 2.72], [6.95, 2.28, 11.71], [3.08, 11.78, 6.0], [8.58, 5.75, 3.03], [1.46, 3.95, 1.05], [3.95, 3.41, 8.43], [9.77, 5.55, 6.5], [8.41, 7.66, 1.66], [8.11, 2.98, 9.71], [6.85, 1.0, 5.21], [6.25, 7.91, 0.77], [9.34, 11.39, 0.17], [0.35, 5.82, 3.88], [6.32, 1.06, 7.48], [10.01, 7.36, 0.02], [4.69, 10.05, 3.54]]}}, "density": {"method": "It's an input.", "g_per_cm3": 2.07}, "pressure": {"method": "The static pressure at that density, in r²SCAN+rVV10 by our DFT code.", "known_error": "It was within 1.5 GPa of VASP's in 19 films. It depends on the quench, and isn't a prediction of a deposited film's stress.", "gpa": -2.8}, "thermal_conductivity": {"method": "Calculated by the harmonic theory of Allen and Feldman, in r²SCAN+rVV10 without spin, by our plane-wave PAW DFT code. That relaxed the cell's atoms again at its volume, to 0.003 eV/Å, and found its force constants by perturbation theory, at 500 eV and the k-point (¼, ¼, ¼). They were interpolated to 4×4×4 wavevectors. The long-ranged forces of the Born charges are left out in this cell, where the filled and empty levels at that k-point, which may be a defect's, lie within 0.5 eV, and the levels there are smeared by 0.05 eV. A mode's diffusivity sums its couplings to the others by the heat flux, and we gave that sum's delta function a Gaussian's standard deviation of 1.3 meV, which is four spacings of the lower half of the modes. The modes have Bose–Einstein statistics, and the structure is frozen at every temperature. Anharmonicity, the long free paths of sound waves, any electrons' heat and a film's interfaces are left out.", "known_error": "It failed its check, and can read far too low. For 17 films of silicon nitride, silicon and carbon at room temperature, it gave a median 0.7 of the measured value, and 0.4 to 1.0 for eight in ten. It told them apart no better than one constant does. Hydrogenated silicon came out at a third of the measured value, and a bulk diamond-like carbon at under a tenth. Three carbon films read 0.8 to 1.5 at room temperature, and 0.4 to 0.9 at 100 K.", "cautions": ["Some of these results are doubtful; see the notes after them."], "at_300_k_w_per_m_k": 0.573, "along_x_y_and_z_at_300_k_w_per_m_k": [0.67, 0.516, 0.534], "by_temperature_w_per_m_k": {"100 K": 0.329, "150 K": 0.441, "200 K": 0.507, "250 K": 0.547, "300 K": 0.573, "400 K": 0.603, "500 K": 0.618, "600 K": 0.626}, "notes_on_the_results": {"cautions": ["In this cell, halving or doubling the Gaussian changes the value at 100 K by 12%."]}}, "run_times": ["r²SCAN+rVV10 relaxation, perturbation theory and Allen–Feldman sums in our DFT code (103 atoms): 577 s on 16 vCPUs (AMD EPYC)."]}